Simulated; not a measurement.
{"formula": "SnO", "space_group": "P4/nmm", "property": "a dopant's or impurity's charge states, levels and formation energy", "of": {"defect": "interstitial Pd"}, "series": ["Guests between the atoms in SnO (P4/nmm)", "Pd between the atoms in different crystals"], "results": {"r²SCAN+rVV10": {"method": {"name": "r²SCAN+rVV10 supercell at one k-point, searched from several starting structures in PBEsol, corrected for its size, and set against HSE06's band edges, with the energies of the states that are stable or nearly so from a larger supercell of 100 atoms at four k-points", "program": "VASP 6.6.1 for the supercells and the alignment of the band edges, and our DFT code for the host's permittivities, gap in HSE06 and competing phases, with our own scripts for the search, the relaxations and the size correction", "known_error": "As it's run here, against 10 measured levels of interstitials (all in Si or Ge), this method was 0.08 eV off on average, or 7% of the gap (18% at worst), where guessing mid-gap is 27% off. Any that it didn't find in the gap (2) count as at its edge. That passed our mark. As it's run here, against 33 measured levels of 4d and 5d metals on a site (21 in Si or Ge), this method was 0.18 eV off on average, or 14% of the gap (35% at worst), and mostly too high, where guessing mid-gap is 26% off. Any that it didn't find in the gap (5) count as at its edge. That passed our mark. For impurities of all sorts it missed our pass mark in Ge, since it lacked over a fifth of the levels and it often mistook the change from one guest to another: 29 levels were 24% of the gap off on average, and mostly too high. The tests of the method as it's run here weren't blind: the calculation, and our rules for which values count, were refined after results on those cases had been seen, though nothing was fitted to them. Formation energies were checked only for 8 interstitial 3d metals in Si, and were 0.43 eV (16%) from measured ones on average, and mostly too low.", "formation_energies": "They are VASP's, all lowered by 0.09 eV, which is our DFT code's difference from it on single points at a charge of 0, each with its own elements. That is because VASP's PAW files here are lighter."}, "values": {"host_band_gap_in_HSE06_eV": 0.27, "stable_charges": [0], "further_charges_may_be_stable": true, "transition_levels": [], "formation_energy_with_fermi_level_at_valence_band_top_eV": {"+2": 2.96, "+1": 2.71, "0": 2.46}, "formation_energy_with_fermi_level_in_mid_gap_eV": 2.46, "growth_for_these_energies": {"favours_the_defect": "most", "chemical_potentials_from_elements_at_0_K_eV": {"Pd": -1.1}, "in_equilibrium_with": ["the phases into which the crystal would decompose, in its place", "elemental Sn", "solid PdSn₂ from the Materials Project"]}}, "bader_charges": {"method": "Bader's partition of r²SCAN+rVV10's density in our DFT code, on VASP's structures and spins, in units of e. They are usually much smaller than formal charges.", "by_the_cell's_charge": {"0": {"guest": -0.64, "nearest_neighbours": [{"element": "Sn", "count": 4, "mean_charge": 1.51, "in_the_perfect_crystal": 1.33}, {"element": "O", "count": 2, "mean_charge": -1.34, "in_the_perfect_crystal": -1.33}]}}}, "second_code": {"method": "Our DFT code repeated the stable states in r²SCAN+rVV10 as single points on VASP's structures and spins, with its own PAW files and its own energies of the elements. It then searched each for a lower electronic state, with the spin free and the atoms held. The structures, the band edges, any change in a larger supercell and any hydrogen-like estimate are taken from the first calculation, so those aren't checked.", "formation_energy_from_the_elements_in_mid_gap": {"VASP_eV": 1.45, "dft_eV": 1.36, "difference_as_percent": -6.2}, "search_by_charge": {"0": "It found no state more than 0.05 eV lower."}}}, "HSE06": {"method": {"name": "HSE06 supercell at one k-point, with the atoms relaxed from where r²SCAN+rVV10 left them after a search in PBEsol, and corrected for its size, with r²SCAN+rVV10's changes of energy in a larger supercell of 100 atoms at four k-points", "program": "Our DFT code, after the semilocal runs in VASP 6.6.1, with our own scripts for the search, the relaxations and the size correction", "known_error": "As it's run here, against 9 measured levels of interstitials (all in Si or Ge), this method was 0.13 eV off on average, or 12% of the gap (28% at worst), where guessing mid-gap is 26% off. Any that it didn't find in the gap (2) count as at its edge. That missed our pass mark, since it lacked over a fifth of the levels. It gave no value for 1 more. As it's run here, against 33 measured levels of 4d and 5d metals on a site (21 in Si or Ge), this method was 0.12 eV off on average, or 10% of the gap (32% at worst), and mostly too high, where guessing mid-gap is 26% off. Any that it didn't find in the gap (6) count as at its edge. That passed our mark. For impurities of all sorts it missed our pass mark in Ge, since it lacked over a fifth of the levels and it often mistook the change from one guest to another: 30 levels were 24% of the gap off on average, and mostly too high. The tests of the method as it's run here weren't blind: the calculation, and our rules for which values count, were refined after results on those cases had been seen, though nothing was fitted to them."}, "values": {"host_band_gap_eV": 0.33, "stable_charges": [0], "further_charges_may_be_stable": true, "transition_levels": []}}, "DD-RSH-CAM": {"method": {"name": "DD-RSH-CAM supercell at one k-point, with the atoms relaxed from where r²SCAN+rVV10 left them after a search in PBEsol, and corrected for its size, with r²SCAN+rVV10's changes of energy in a larger supercell of 100 atoms at four k-points", "program": "Our DFT code, after the semilocal runs in VASP 6.6.1, with our own scripts for the search, the relaxations and the size correction", "known_error": "As it's run here, against 9 measured levels of interstitials (all in Si or Ge), this method was 0.23 eV off on average, or 20% of the gap (54% at worst), and mostly too high, where guessing mid-gap is 26% off. Any that it didn't find in the gap (2) count as at its edge. That missed our pass mark, since it lacked over a fifth of the levels. It gave no value for 1 more. As it's run here, against 31 measured levels of 4d and 5d metals on a site (21 in Si or Ge), this method was 0.17 eV off on average, or 13% of the gap (32% at worst), and mostly too high, where guessing mid-gap is 25% off. Any that it didn't find in the gap (6) count as at its edge. That passed our mark. It gave no value for 2 more. For impurities of all sorts it missed our pass mark in Ge, since it lacked over a fifth of the levels and it often mistook the change from one guest to another: 30 levels were 23% of the gap off on average, and mostly too high. The tests of the method as it's run here weren't blind: the calculation, and our rules for which values count, were refined after results on those cases had been seen, though nothing was fitted to them."}, "values": {"host_band_gap_eV": 0.56, "stable_charges": [0], "further_charges_may_be_stable": true, "transition_levels": []}}}, "agreement": "The functionals r²SCAN+rVV10, HSE06 and DD-RSH-CAM agree that this defect stays neutral, with no donor or acceptor level. Further charges may be stable in each. These results aren't independent: the hybrids start from r²SCAN+rVV10's structures and spins, or from each other's, and try no other charge, and r²SCAN+rVV10 takes HSE06's band edges.", "formation_energy_from_the_elements_in_mid_gap": {"about": "The guest comes from its element at 0 K, and any atom that it replaces returns to its own, so no compound limits their chemical potentials. The Fermi level is in the middle of HSE06's gap, and each method has its own lowest charge there. The elements have r²SCAN's structures and magnetic orders in each method, but for weak moments and moves worth under 0.05 eV, and any change that r²SCAN found in a larger supercell is added in each. Unless it's noted otherwise, the r²SCAN and rev-vdW-DF2 values are VASP's, shifted by our DFT code's difference from it on single points in r²SCAN. The HSE06 value comes from the same code and supercells as its levels, with no dispersion forces. The rev-vdW-DF2 value comes from single points in VASP on r²SCAN's structures and spins, at each charge within 0.5 eV of the lowest in r²SCAN. HSE06's and rev-vdW-DF2's formation energies haven't been checked against measurements. HSE06's value rests on elemental Pd, and a hybrid is poorly suited to a metal with partly filled d bands.", "r²SCAN+rVV10": {"program": "VASP, shifted towards our DFT code", "charge": 0, "energy_eV": 1.36}, "HSE06": {"program": "our DFT code", "charge": 0, "energy_eV": 1.1, "by_charge_with_fermi_level_at_valence_band_top_eV": {"0": 1.1}}, "rev-vdW-DF2": {"program": "VASP, shifted towards our DFT code", "charge": 0, "energy_eV": 1.63}, "agreement": {"on_the_sign": "they agree", "spread_eV": 0.53, "spread_as_percent_of_the_mean_size": 39}}, "explaining_quantities": {"about": "These are for the first supercell, and the charges that came out stable, except those whose energy is only an estimate. Each functional relaxes from the last one's structure, and stops once it's predicted to gain under 8 meV more (16 in r²SCAN, after its first step), so distances may be a few hundredths of an Å off its own minimum, or still the last one's. One k-point can split bonds that should be equal, by as much as 6% for a soft centre in a narrow gap, and so a splitting of that size doesn't show a real distortion. A guest's move off its site may be false too. Orbitals are Kohn–Sham ones at the supercell's one k-point, which misses the band edges, and count from that functional's own valence-band top with no correction for the cell's charge, so they aren't transition levels. The nearest atoms needn't all be bonded.", "host_band_edges_on_r²SCAN+rVV10's_structure_with_the_mean_potentials_aligned": {"r²SCAN+rVV10": {"valence_band_top_eV": 0.0, "conduction_band_bottom_eV": 0.03}, "HSE06": {"valence_band_top_eV": -0.16, "conduction_band_bottom_eV": 0.11}}, "host_static_permittivity_in_r²SCAN_principal_values": [12.6, 22.2, 22.2], "r²SCAN+rVV10": {"moments_and_shares": "within VASP's atomic spheres", "by_charge": {"0": {"nearest_atoms_Å": {"Sn": [2.49, 2.5, 2.5, 2.5], "O": [2.92, 2.92]}, "largest_move_of_a_host_atom_Å": 0.54, "the_cell's_moment_μB": 0, "highest_filled_orbital": {"eV": -0.15, "percent_on_the_guest": 14}, "lowest_empty_orbital": {"eV": 1.19, "percent_on_the_guest": 5}}}}, "HSE06": {"moments_and_shares": "Hirshfeld's and Voronoi's, in our DFT code", "by_charge": {"0": {"nearest_atoms_Å": {"Sn": [2.49, 2.49, 2.5, 2.5], "O": [2.92, 2.93]}, "largest_move_of_a_host_atom_Å": 0.55, "the_cell's_moment_μB": 0, "highest_filled_orbital": {"eV": -0.24, "percent_on_the_guest": 9}, "lowest_empty_orbital": {"eV": 1.57, "percent_on_the_guest": 3}}}}, "DD-RSH-CAM": {"moments_and_shares": "Hirshfeld's and Voronoi's, in our DFT code", "by_charge": {"0": {"nearest_atoms_Å": {"Sn": [2.49, 2.5, 2.5, 2.5], "O": [2.88, 2.89]}, "largest_move_of_a_host_atom_Å": 0.51, "the_cell's_moment_μB": 0, "highest_filled_orbital": {"eV": -0.22, "percent_on_the_guest": 7}, "lowest_empty_orbital": {"eV": 1.82, "percent_on_the_guest": 3}}}}}, "structure": {"host": {"relaxed_in": "r²SCAN+rVV10", "relaxed_by": "our DFT code", "origin_choice": 2, "cell": {"a": 3.795, "c": 4.767}, "sites": [["Sn", "2c", 0.25, 0.25, 0.2403], ["O", "2a", 0.75, 0.25, 0]], "starting_structure": "a measured one from the Crystallography Open Database"}, "defect_in_r²SCAN+rVV10": {"supercell_vectors_Å": [[7.589, -3.795, 4.767], [3.795, 7.589, -4.767], [-3.795, 7.589, 4.767]], "the_16_nearest_atoms_from_the_guest_by_charge_Å": {"0": [["Sn", -1.86, 0.04, -1.65], ["Sn", -0.02, -1.9, 1.63], ["Sn", 1.93, 0.04, -1.59], ["Sn", -0.01, 1.9, 1.64], ["O", 0.03, 0.05, -2.92], ["O", -0.01, 0.0, 2.92], ["O", 1.93, -1.89, -2.57], ["O", 1.94, -1.9, 2.59], ["O", -1.89, -1.89, -2.64], ["O", 1.94, 1.93, 2.61], ["O", 1.94, 1.95, -2.6], ["O", -1.92, -1.95, 2.64], ["O", -1.93, 1.94, 2.64], ["O", -1.92, 1.96, -2.66], ["Sn", 1.82, -3.64, -1.18], ["Sn", 3.66, -1.8, 1.17]]}}}, "notes": {"on all the methods": ["Charges from +4 to 0 were calculated, in a supercell of 48 atoms whose images lie 9.7 Å apart. There, at one mean-value k-point, away from Γ, VASP relaxed 52 defect structures with PBEsol, and then, with r²SCAN+rVV10, the best at each charge that the defect held. A relaxation stops, often at its first step in the second functional, once it is predicted to gain under 4 meV more in the first or 8 meV in the second (16 after its first step), and that gain is counted. One that runs out of steps may have up to 50 meV left. The size correction (after Kumagai and Oba) uses a static permittivity of 13 to 22 by axis. That permittivity may not be converged. Of the structures in PBEsol, 36 began from random places, at charges of +2, +1 and 0. Where PBEsol left other forms near the best there, the lowest few were relaxed in r²SCAN+rVV10 too. Last, three in PBEsol began from the best structure of a nearby charge. That stage found no clearly lower state that is counted.", "Only its likeliest places and some random ones were calculated, so a lower one may have been missed.", "A guest that takes a host atom's site, and leaves that atom between the others, can count as this defect too, but the search often misses such forms. The values aren't compared with those of the two as separate defects, which may cost less.", "Only the nearest neighbours are listed, so longer bonds may be left out.", "Every value leaves out spin–orbit coupling.", "The host was relaxed with its symmetry kept. On a coarser k-mesh that both codes took, VASP's gap with the supercell's PAW files differs from our DFT code's in HSE06 by +0.017 eV (+6.2%), and in DD-RSH-CAM by +0.030 eV (+8.4%).", "DD-RSH-CAM's share of exact exchange comes from the electronic permittivity in r²SCAN, and wasn't made self-consistent. Fitted to the screening in the random-phase approximation on r²SCAN's bands, its inverse range is 1.30 Å⁻¹.", "The search can still miss a lower structure. In 91 settled defects of a random sample, twelve further random starting structures at each charge that they held lowered the least energy at some Fermi level by over 0.1 eV in 11, in r²SCAN's first supercell. The median of those falls was 0.4 eV (17% of the gap), and the largest 1.9 eV. Counting unstable charges too, 27 of 424 states fell by over 0.1 eV. This record's values include no such further random structures.", "To scale any error here, 0.1 eV is 37% of this crystal's gap in HSE06. The tests and other runs of ours that the methods' notes cite mostly used earlier builds of the programs."], "on r²SCAN+rVV10": ["Aligned by the mean electrostatic potential, HSE06's valence-band top lies 0.16 eV below r²SCAN+rVV10's, and its conduction-band bottom 0.08 eV above r²SCAN+rVV10's, whose gap is 0.03 eV with the supercell's settings. Since its bands meet or nearly do, r²SCAN+rVV10's edges needn't be the same states as HSE06's, so whatever rests on them is rough. Unless it is said below, a deep level stays put while those edges move, so its depth changes by that edge's shift.", "With r²SCAN+rVV10, VASP also relaxed the states that are stable or nearly so in a larger supercell, of 100 atoms whose images lie 12.3 Å apart, and corrected them likewise. That changed their energies by +0.11 eV at +1 and +0.01 eV at 0. In that cell they and the perfect crystal were last relaxed with four k-points in place of one, which by itself changed their energies by up to 0.01 eV, except that a state with a trapped or a widely spread carrier kept one, and takes that change from a state without it. The results include those changes, while the structures are the first cell's. Any other charge takes the change of the nearest one that was repeated. Counting from the valence-band top, the first cell alone gave no level in the gap.", "The defect is neutral at every Fermi level, with no level in the gap. No positive state was found to be stable in the gap (though the crossing (+1/0) lies only 0.25 eV inside the valence band).", "At a charge of 0, it has 4 Sn at 2.50 Å and 2 O at 2.92 Å.", "At a charge of +2 it or the atoms near it can rearrange, but the best such structure that was found misses being stable by 0.50 eV where it comes nearest: it has 1 O at 2.31 Å and 4 Sn at 2.50 to 2.55 Å.", "These energies put the crystal 40 meV per atom above its competing phases of other formulas, so it is taken as level with them, which narrows the chemical potentials' range or fixes them. From its element at 0 K, whatever else that would form, it costs 1.10 eV less.", "Where Pd has a partly filled d or f shell, its levels are less sure, since r²SCAN misplaces such a shell. No run was made at a negative charge, since the search stops where PBEsol shows no level of the defect's own for more electrons, so such a state isn't ruled out.", "O₂ is taken as no richer than at 1000 K and 1 bar, and all else is at 0 K.", "At a charge of +1, where it isn't stable, the last carriers may be the band's own, which only so small a cell holds near the defect.", "The chemical potentials rest on energies at 0 K in r²SCAN+rVV10, by our DFT code, of the elements, the host and any competing phases, each relaxed within its symmetry and searched for lower magnetic states in small cells. Those phases were picked from lists of known and predicted crystals by earlier calculations and learned potentials' estimates, so one may have been missed. Unmeasured cells that seem to be only the host with a little of the guest weren't counted."], "on HSE06": ["Our DFT code then relaxed the perfect cell and three of the defect's structures in HSE06, on the same lattice but without dispersion forces. The perfect cell's atoms moved by up to 0.02 Å, which gained 0.05 eV, and the defect's structures were given the same moves beforehand. The valence-band top and the gap of 0.33 eV are HSE06's by our DFT code for the crystal's own cell, whose atoms were relaxed likewise, but on a k-mesh and with its symmetry kept. That widened the gap by 0.06 eV.", "At each structure's end our DFT code searched for a lower electronic state, with the net spin free. The atoms were held in that search, so it can miss a state that is lower only once they have moved. For the states that count it found none more than 0.03 eV lower.", "With r²SCAN+rVV10, VASP also relaxed the states that are stable or nearly so in a larger supercell, of 100 atoms whose images lie 12.3 Å apart, and corrected them likewise. That changed their energies by +0.11 eV at +1 and +0.01 eV at 0. In that cell they and the perfect crystal were last relaxed with four k-points in place of one, which by itself changed their energies by up to 0.01 eV, except that a state with a trapped or a widely spread carrier kept one, and takes that change from a state without it. HSE06 wasn't run in that cell, and its energies at those charges are given the same changes. Any other charge takes the change of the nearest one that was repeated.", "The defect is neutral at every Fermi level, with no level found in the gap. No positive state was found to be stable in the gap (though the crossing (+1/0) lies only 0.17 eV inside the valence band). No negative state was found to be stable in the gap.", "Counting from the valence-band top, the study from r²SCAN+rVV10's energies, in HSE06's gap of 0.27 eV on r²SCAN's structure, has no level in the gap.", "At a charge of 0, it has 4 Sn at 2.49 Å and 2 O at 2.92 Å.", "At a charge of +2 it can rearrange, but the best such structure that was found misses being stable by 0.33 eV where it comes nearest: it has 1 O at 2.31 Å and 4 Sn at 2.49 to 2.55 Å.", "The defect's own relaxation in HSE06 gained 0.02 eV at +2, 0.03 eV at +1 and 0.02 eV at 0.", "Where Pd has a partly filled d or f shell, its levels are less sure, since its starting structures and spins come from semilocal functionals, and a hybrid too can misplace such a shell. No run was made at a negative charge, since the search stops where PBEsol shows no level of the defect's own for more electrons, so such a state isn't ruled out."], "on DD-RSH-CAM": ["Our DFT code then relaxed the perfect cell and three of the defect's structures in DD-RSH-CAM, on the same lattice but without dispersion forces. The perfect cell's atoms moved by up to 0.03 Å, which gained 0.26 eV, and the defect's structures were given the same moves beforehand. The valence-band top and the gap of 0.56 eV are DD-RSH-CAM's by our DFT code for the crystal's own cell, whose atoms were relaxed likewise, but on a k-mesh and with its symmetry kept. That widened the gap by 0.20 eV. DD-RSH-CAM's share of exact exchange falls from 100% at short range to 13% at long range, which is the inverse of the crystal's electronic permittivity, and is half way between at 0.4 Å.", "At each structure's end our DFT code searched for a lower electronic state, with the net spin free. The atoms were held in that search, so it can miss a state that is lower only once they have moved. For the states that count it found none more than 0.03 eV lower.", "With r²SCAN+rVV10, VASP also relaxed the states that are stable or nearly so in a larger supercell, of 100 atoms whose images lie 12.3 Å apart, and corrected them likewise. That changed their energies by +0.11 eV at +1 and +0.01 eV at 0. In that cell they and the perfect crystal were last relaxed with four k-points in place of one, which by itself changed their energies by up to 0.01 eV, except that a state with a trapped or a widely spread carrier kept one, and takes that change from a state without it. DD-RSH-CAM wasn't run in that cell, and its energies at those charges are given the same changes. Any other charge takes the change of the nearest one that was repeated.", "The defect is neutral at every Fermi level, with no level found in the gap. No positive state was found to be stable in the gap (though the crossing (+1/0) lies only 0.04 eV inside the valence band). No negative state was found to be stable in the gap.", "Counting from the valence-band top, the study from r²SCAN+rVV10's energies, in HSE06's gap of 0.3 eV, has no level in the gap.", "At a charge of 0, it has 4 Sn at 2.50 Å and 2 O at 2.88 Å.", "At a charge of +2 it can rearrange, but the best such structure that was found misses being stable by 0.08 eV where it comes nearest: it has 1 O at 2.35 Å and 4 Sn at 2.49 to 2.53 Å.", "The defect's own relaxation in DD-RSH-CAM gained 0.04 eV at +2, 0.05 eV at +1 and 0.04 eV at 0.", "Where Pd has a partly filled d or f shell, its levels are less sure, since its starting structures and spins come from semilocal functionals, and a hybrid too can misplace such a shell. No run was made at a negative charge, since the search stops where PBEsol shows no level of the defect's own for more electrons, so such a state isn't ruled out.", "In our tests on oxides of Zn, Cd or main-group metals, DD-RSH-CAM's gap was usually wider than the measured one, in nine of them by 0.7 eV on average. So this gap may be too wide, and levels may lie nearer one edge or both than is given."]}, "run_times": ["HSE06 single point, with a search for lower states, in our DFT code (48 atoms): 163 s on 8 vCPUs (AMD EPYC).", "HSE06 relaxation, with a search for lower states, in our DFT code, 4 runs (48 to 49 atoms): 127 to 824 s each on 8 vCPUs (AMD EPYC, Intel Xeon).", "HSE06 band edges of the host in our DFT code (4 atoms): 5 s on 16 vCPUs (AMD EPYC).", "HSE06 relaxation of the host's own cell in our DFT code (4 atoms): 30 s on 8 vCPUs (Intel Xeon).", "HSE06 band edges of the host in our DFT code (4 atoms): 15 s on 8 vCPUs (AMD EPYC).", "DD-RSH-CAM single point, with a search for lower states, in our DFT code (48 atoms): 249 s on 8 vCPUs (AMD EPYC).", "DD-RSH-CAM relaxation, with a search for lower states, in our DFT code, 4 runs (48 to 49 atoms): 233 to 833 s each on 8 vCPUs (AMD EPYC, Intel Xeon).", "DD-RSH-CAM band edges of the host in our DFT code (4 atoms): 12 s on 16 vCPUs (AMD EPYC).", "DD-RSH-CAM relaxation of the host's own cell in our DFT code (4 atoms): 20 s on 8 vCPUs (AMD EPYC).", "DD-RSH-CAM band edges of the host in our DFT code (4 atoms): 45 s on 8 vCPUs (Intel Xeon).", "HSE06 single point of a reference in our DFT code (1 atoms): 21 s on 8 vCPUs (AMD EPYC).", "r²SCAN+rVV10 single point, with a search for lower states, in our DFT code, 2 runs (48 to 49 atoms): 29 to 48 s each on 8 vCPUs (AMD EPYC, Intel Xeon).", "r²SCAN+rVV10 single point of a reference in our DFT code (1 atoms): 6 s on 8 vCPUs (Intel Xeon)."]}